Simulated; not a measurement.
{"formula": "C16H26O2S2", "space_group": "P-1", "property": "Bader charges", "method": {"name": "r²SCAN+rVV10, with Bader's analysis of the density", "program": "our DFT code", "known_error": "In our tests on over 100 crystals, our DFT code's and VASP's mean charges of an element differed by 0.01 e in the median, and by about 0.3 e at most, in perchlorates, where our DFT code's match a calculation with all the electrons."}, "notes": ["Sites are numbered by element in the order of the structure's list, and are given only where an element's atoms differ by 0.05 e or more.", "A Bader charge is not an oxidation state: in a salt it's usually smaller, and in an alloy it also counts how the atoms share the space.", "Our own script averages the atoms' charges, and gives any maximum of the density on a bond between two like atoms of a non-metal or metalloid to those atoms.", "The remaining notes are on the crystal's structure and ground state.", "In a crystal of molecules, the gap in r²SCAN+rVV10 was typically 35 to 45% narrower than by G₀W₀ in our tests."], "values": {"mean_charges_e": {"C": -0.05, "H": 0.04, "O": -1.33, "S": 1.22}, "charges_of_unlike_sites_e": {"C1": -0.03, "C2": -0.03, "C3": -0.15, "C4": -0.05, "C5": -0.04, "C6": -0.05, "C7": -0.02, "C8": -0.04, "H1": 0.02, "H2": 0.09, "H3": 0.02, "H4": 0.01, "H5": 0.06, "H6": 0.02, "H7": 0.02, "H8": 0.09, "H9": 0.06, "H10": 0.02, "H11": 0.05, "H12": 0.02, "H13": 0.03}, "mean_basin_volumes_Å3": {"C": 9.5, "H": 6.3, "O": 18.7, "S": 17.6}}, "structure": {"cell": {"a": 5.767, "b": 6.419, "c": 10.821, "alpha": 82.47, "beta": 90.68, "gamma": 85.21}, "sites": [["C", "2i", 0.0271, 0.2799, 0.1501], ["C", "2i", 0.0173, 0.2991, 0.5701], ["C", "2i", 0.0337, 0.0851, 0.6443], ["C", "2i", 0.18, 0.5613, 0.4226], ["C", "2i", 0.197, 0.3626, 0.4922], ["C", "2i", 0.2189, 0.788, 0.843], ["C", "2i", 0.3299, 0.7666, 0.9732], ["C", "2i", 0.3668, 0.667, 0.7566], ["H", "2i", 0.0205, 0.4406, 0.1013], ["H", "2i", 0.1381, 0.9579, 0.3258], ["H", "2i", 0.1026, 0.2832, 0.2424], ["H", "2i", 0.1416, 0.1786, 0.0991], ["H", "2i", 0.1182, 0.9652, 0.5931], ["H", "2i", 0.2256, 0.8555, 0.0354], ["H", "2i", 0.2771, 0.6606, 0.6679], ["H", "2i", 0.3209, 0.611, 0.363], ["H", "2i", 0.3513, 0.2553, 0.4869], ["H", "2i", 0.3423, 0.6011, 1.0137], ["H", "2i", 0.4064, 0.504, 0.7999], ["H", "2i", 0.5047, 0.8198, 0.9711], ["H", "2i", 0.5301, 0.7381, 0.7383], ["O", "2i", 0.4519, 0.1202, 0.748], ["S", "2i", 0.2098, 0.0774, 0.7874]], "relaxed_in": "r²SCAN+rVV10", "starting_structure": "a measured one from the Crystallography Open Database"}, "ground_state": {"method": "r²SCAN+rVV10", "program": "our DFT code", "energy_above_hull_meV_per_atom": 118, "magnetic_order": "none"}, "notes_on_the_results": {"notes": ["The remaining notes are on the crystal's structure and ground state.", "Its volume ends 8% smaller than in the measured structure from which it began. The calculation leaves out thermal and zero-point expansion."]}, "run_times": {"this_property": ["Our DFT code, r²SCAN+rVV10 single point with Bader charges (46 atoms, 108 k-points): 24 s on 16 vCPUs (AMD EPYC)."]}}